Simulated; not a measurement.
{"material": "amorphous Sc₁O₀.₉₁N₀.₃₉ on Ge", "family": "amorphous insulators on silicon, germanium and other cubic channels", "design": {"channel": "Ge", "host": "Sc", "guest": null, "share": 0.4, "nitrogen": 0.3}, "what": "one periodic stack of amorphous Sc₁O₀.₉₁N₀.₃₉ and Ge(001), with two interfaces", "formula": "Sc59Ge88N27O64", "method": "A stack is periodic, with two abrupt interfaces on Ge(001), and has no native oxide, interlayer, hydrogen or fixed charge. The insulator has just enough extra anions to take the electrons of the faces' cut bonds. The insulator was melted and quenched between the faces by the learned potential PET-MAD, with every mass set to 25 u, under restraints that keep the channel whole, its back bonds free of anions, the anions apart and the film unpolarised. Then r²SCAN relaxed it for up to about eight steps at one k-point, with the channel's inner planes held, and lined up the two sides by the potentials at their atoms. The insulator's edges are medians over 6 cells of the glass alone, which PET-MAD quenched and r²SCAN relaxed. They are from PBE0 with 1/ε∞ of exact exchange, in one snapshot of PET-MAD's zero-point and 300 K vibrations. The channel's edges are HSE06's at r²SCAN's lattice, with the valence edge raised as spin–orbit coupling raises r²SCAN's. The code is our DFT code, but for the channel's lattice and spin–orbit shift and the glass's ε∞, which are VASP's.", "check_against_measurements": {"summary": "This method failed its check, against internal photoemission from one group on 12 channels and photoemission from seven groups on silicon. Between channels, a change in the insulator's conduction edge over the channel's valence edge was 0.68 eV off (root mean square), where 0.5 was allowed and predicting no change gives 0.70. A change of insulator was 0.69 eV off for electrons, against 0.64, and 0.87 for holes, against 0.92. Without silica, both were about twice as far off as predicting no change. Against internal photoemission, the conduction edges of insulators other than silica lay 0.5 eV too low on silicon, on average, and 0.5 eV too high on germanium. Barriers for holes were 0.7 eV too high on average, and Al₂O₃'s and HfO₂'s on silicon 0.9 to 2.3 eV too high. Nine of the alloy channels weren't compared, SiGe among them. The channel's gap, which the barrier for electrons subtracts, is unchecked, as are the density, the permittivity and the bonds.", "properties": {}}, "caveats": ["The potential feels no long-range field, and it sets where the ions near the interface end up, and so the interface's dipole. Melting eight pairs again in r²SCAN moved their mean barriers by up to 0.7 eV, and the standard errors leave that out.", "A stack has a gap if r²SCAN gives it over 0.3 eV at its one k-point. The others are averaged in, and the mean is unsound if they are the majority.", "By our own rule, a cell is partly crystallised if its cations' strongest Bragg peak is over half a perfect crystal's. Glassy ones have 0.15 to 0.4 of it, and some lie between.", "The hybrid's gaps of these glasses can miss those of real films by about 2 eV either way. Silica's is 9.9 eV against a measured 8.9 (Afanas'ev and Stesmans, 2000)."], "this_stack": {"electron_barrier_ev": 1.734, "hole_barrier_ev": 1.616, "r2scan_gap_at_one_k_point_ev": 0.397}, "mean_of_all_stacks": {"electron_barrier_ev": 1.969, "hole_barrier_ev": 1.381, "percent_with_a_gap": 60.0}, "partly_crystallised": false, "strongest_bragg_peak_of_the_cations": 0.209, "mean_atom_of_the_channel_faces": {"bonds_to_insulator_anions": 1.812, "bonds_to_insulator_cations": 0.188, "bonds_along_the_face": 0.125, "share_with_under_four_bonds": 0.188}, "largest_force_left_ev_angstrom": 0.104, "quench_ps": 13.8, "structure_from_learned_potential": {"lattice_angstrom": [[11.361, 0.0, 0.0], [0.0, 11.361, 0.0], [0.0, 0.0, 31.874]], "sites_fractional": [["Ge", 0.9821, 0.9725, 0.4471], ["Ge", 0.2822, 0.2651, 0.4458], ["Ge", 0.0309, 0.5402, 0.4526], ["Ge", 0.248, 0.7386, 0.4627], ["Ge", 0.5465, 0.0526, 0.4359], ["Ge", 0.7184, 0.1963, 0.4464], ["Ge", 0.4839, 0.4717, 0.4523], ["Ge", 0.776, 0.7662, 0.4481], ["Ge", 0.1227, 0.3764, 0.4078], ["Ge", 0.3848, 0.1344, 0.3953], ["Ge", 0.1369, 0.8673, 0.4053], ["Ge", 0.377, 0.6267, 0.4069], ["Ge", 0.6348, 0.37, 0.4066], ["Ge", 0.8766, 0.1181, 0.4018], ["Ge", 0.6302, 0.8743, 0.4032], ["Ge", 0.8869, 0.6313, 0.4022], ["Ge", 0.0018, 0.2518, 0.3596], ["Ge", 0.2505, 0.9994, 0.3581], ["Ge", 0.0071, 0.7561, 0.3568], ["Ge", 0.2495, 0.5008, 0.3602], ["Ge", 0.5091, 0.2621, 0.3549], ["Ge", 0.7516, 0.9969, 0.3562], ["Ge", 0.5001, 0.7488, 0.3593], ["Ge", 0.7552, 0.5017, 0.36], ["Ge", 0.125, 0.125, 0.3119], ["Ge", 0.375, 0.375, 0.3119], ["Ge", 0.125, 0.625, 0.3119], ["Ge", 0.375, 0.875, 0.3119], ["Ge", 0.625, 0.125, 0.3119], ["Ge", 0.875, 0.375, 0.3119], ["Ge", 0.625, 0.625, 0.3119], ["Ge", 0.875, 0.875, 0.3119], ["Ge", 0.0, 0.0, 0.2673], ["Ge", 0.25, 0.25, 0.2673], ["Ge", 0.0, 0.5, 0.2673], ["Ge", 0.25, 0.75, 0.2673], ["Ge", 0.5, 0.0, 0.2673], ["Ge", 0.75, 0.25, 0.2673], ["Ge", 0.5, 0.5, 0.2673], ["Ge", 0.75, 0.75, 0.2673], ["Ge", 0.125, 0.375, 0.2228], ["Ge", 0.375, 0.125, 0.2228], ["Ge", 0.125, 0.875, 0.2228], ["Ge", 0.375, 0.625, 0.2228], ["Ge", 0.625, 0.375, 0.2228], ["Ge", 0.875, 0.125, 0.2228], ["Ge", 0.625, 0.875, 0.2228], ["Ge", 0.875, 0.625, 0.2228], ["Ge", 0.0, 0.25, 0.1782], ["Ge", 0.25, 0.0, 0.1782], ["Ge", 0.0, 0.75, 0.1782], ["Ge", 0.25, 0.5, 0.1782], ["Ge", 0.5, 0.25, 0.1782], ["Ge", 0.75, 0.0, 0.1782], ["Ge", 0.5, 0.75, 0.1782], ["Ge", 0.75, 0.5, 0.1782], ["Ge", 0.125, 0.125, 0.1337], ["Ge", 0.375, 0.375, 0.1337], ["Ge", 0.125, 0.625, 0.1337], ["Ge", 0.375, 0.875, 0.1337], ["Ge", 0.625, 0.125, 0.1337], ["Ge", 0.875, 0.375, 0.1337], ["Ge", 0.625, 0.625, 0.1337], ["Ge", 0.875, 0.875, 0.1337], ["Ge", 0.9976, 0.0033, 0.0878], ["Ge", 0.2566, 0.2408, 0.0887], ["Ge", 0.0007, 0.5013, 0.0859], ["Ge", 0.2526, 0.7447, 0.0866], ["Ge", 0.5009, 0.9962, 0.0859], ["Ge", 0.7523, 0.2494, 0.088], ["Ge", 0.5037, 0.4965, 0.0893], ["Ge", 0.7481, 0.753, 0.0864], ["Ge", 0.1448, 0.3778, 0.0454], ["Ge", 0.3747, 0.1152, 0.0398], ["Ge", 0.124, 0.8766, 0.0436], ["Ge", 0.3874, 0.62, 0.0424], ["Ge", 0.6221, 0.3674, 0.0439], ["Ge", 0.8644, 0.1221, 0.0401], ["Ge", 0.6199, 0.8727, 0.0367], ["Ge", 0.872, 0.6308, 0.0393], ["Ge", 0.0227, 0.2375, 0.004], ["Ge", 0.2229, 0.0101, 0.9912], ["Ge", 0.9554, 0.8084, 0.0025], ["Ge", 0.311, 0.4522, 0.996], ["Ge", 0.5037, 0.2418, 0.9942], ["Ge", 0.708, 0.0348, 0.9861], ["Ge", 0.492, 0.743, 0.9882], ["Ge", 0.7199, 0.5145, 0.9972], ["Sc", 0.7131, 0.7048, 0.7427], ["Sc", 0.3362, 0.3614, 0.6863], ["Sc", 0.3127, 0.0901, 0.6163], ["O", 0.8058, 0.2164, 0.8917], ["Sc", 0.084, 0.7412, 0.6141], ["N", 0.1967, 0.5126, 0.9636], ["O", 0.1733, 0.3952, 0.5445], ["O", 0.4645, 0.862, 0.8759], ["Sc", 0.541, 0.3295, 0.837], ["O", 0.4646, 0.2214, 0.5636], ["Sc", 0.9791, 0.651, 0.7385], ["N", 0.0014, 0.8006, 0.9477], ["Sc", 0.2671, 0.8763, 0.6838], ["O", 0.9597, 0.691, 0.5604], ["O", 0.6726, 0.8674, 0.6476], ["N", 0.9166, 0.2045, 0.599], ["Sc", 0.0981, 0.6411, 0.9391], ["Sc", 0.8474, 0.8294, 0.9126], ["O", 0.8644, 0.2923, 0.737], ["Sc", 0.9168, 0.1299, 0.7627], ["O", 0.5513, 0.1413, 0.8504], ["O", 0.5545, 0.6316, 0.7615], ["N", 0.9767, 0.0909, 0.7028], ["N", 0.3926, 0.4065, 0.8129], ["O", 0.0794, 0.4975, 0.7363], ["Sc", 0.6345, 0.4644, 0.6653], ["N", 0.8793, 0.9511, 0.5698], ["O", 0.4465, 0.7211, 0.5845], ["Sc", 0.0131, 0.9194, 0.7145], ["Sc", 0.6175, 0.7791, 0.8571], ["O", 0.7007, 0.6409, 0.6779], ["Sc", 0.8079, 0.6037, 0.5376], ["O", 0.7383, 0.7031, 0.8112], ["Sc", 0.9791, 0.4662, 0.6604], ["Sc", 0.1533, 0.1618, 0.6906], ["O", 0.7566, 0.2042, 0.4995], ["N", 0.9789, 0.4526, 0.5957], ["O", 0.7441, 0.1182, 0.7742], ["O", 0.813, 0.4007, 0.6582], ["O", 0.3512, 0.9821, 0.5621], ["Sc", 0.1097, 0.3914, 0.9284], ["Sc", 0.1924, 0.6134, 0.6889], ["O", 0.711, 0.7199, 0.905], ["Sc", 0.3399, 0.5834, 0.6128], ["O", 0.688, 0.6974, 0.5805], ["O", 0.4762, 0.0597, 0.6465], ["O", 0.5889, 0.881, 0.5378], ["Sc", 0.2194, 0.5597, 0.7816], ["O", 0.0511, 0.2982, 0.664], ["N", 0.8899, 0.8572, 0.4704], ["O", 0.2467, 0.1749, 0.4903], ["Sc", 0.3039, 0.2797, 0.5397], ["N", 0.44, 0.9472, 0.7941], ["O", 0.0283, 0.0284, 0.4978], ["Sc", 0.1727, 0.8391, 0.786], ["O", 0.2813, 0.2442, 0.6448], ["Sc", 0.6134, 0.0117, 0.7924], ["O", 0.1249, 0.459, 0.8194], ["N", 0.7882, 0.9974, 0.9361], ["Sc", 0.6621, 0.2365, 0.7365], ["Sc", 0.4608, 0.7956, 0.7594], ["Sc", 0.5731, 0.9758, 0.6911], ["N", 0.2801, 0.1376, 0.8219], ["Sc", 0.596, 0.1753, 0.6231], ["N", 0.6016, 0.1433, 0.9616], ["O", 0.5945, 0.6148, 0.9783], ["Sc", 0.8387, 0.3986, 0.899], ["N", 0.1143, 0.131, 0.9756], ["Sc", 0.2413, 0.3146, 0.8281], ["Sc", 0.553, 0.39, 0.5557], ["N", 0.1598, 0.6062, 0.4796], ["O", 0.7137, 0.6893, 0.4926], ["Sc", 0.0259, 0.0024, 0.6118], ["Sc", 0.3861, 0.0052, 0.8493], ["Sc", 0.35, 0.0961, 0.7618], ["O", 0.2772, 0.2413, 0.729], ["Sc", 0.868, 0.8508, 0.8101], ["O", 0.6291, 0.8705, 0.7487], ["O", 0.5034, 0.6387, 0.8706], ["O", 0.6995, 0.163, 0.6781], ["Sc", 0.881, 0.2173, 0.6724], ["Sc", 0.0648, 0.5369, 0.5464], ["Sc", 0.7344, 0.5189, 0.8082], ["Sc", 0.8189, 0.3666, 0.5943], ["N", 0.7475, 0.4657, 0.9454], ["O", 0.6641, 0.4441, 0.8652], ["Sc", 0.5791, 0.7125, 0.6314], ["Sc", 0.3165, 0.5368, 0.5174], ["O", 0.2066, 0.2971, 0.8894], ["Sc", 0.9752, 0.3916, 0.7759], ["Sc", 0.8285, 0.115, 0.55], ["O", 0.0718, 0.6823, 0.7952], ["Sc", 0.1077, 0.0726, 0.8249], ["N", 0.0039, 0.9588, 0.7851], ["O", 0.4996, 0.558, 0.6435], ["O", 0.3724, 0.71, 0.5047], ["N", 0.2473, 0.7294, 0.6444], ["O", 0.9671, 0.2929, 0.9514], ["Sc", 0.9816, 0.8566, 0.5317], ["Sc", 0.6702, 0.109, 0.8986], ["Sc", 0.0146, 0.5881, 0.8488], ["O", 0.9404, 0.5169, 0.4986], ["Sc", 0.3535, 0.7296, 0.8634], ["O", 0.9783, 0.8695, 0.6494], ["Sc", 0.1933, 0.0288, 0.5238], ["O", 0.4752, 0.0464, 0.4838], ["Sc", 0.8485, 0.7547, 0.6652], ["N", 0.8705, 0.7962, 0.7275], ["O", 0.7253, 0.455, 0.5502], ["Sc", 0.9283, 0.1235, 0.9251], ["N", 0.0003, 0.6417, 0.669], ["N", 0.1885, 0.0158, 0.6534], ["N", 0.122, 0.8895, 0.5741], ["O", 0.2134, 0.6334, 0.5664], ["O", 0.2396, 0.4801, 0.6516], ["N", 0.2556, 0.9687, 0.9363], ["O", 0.2258, 0.9821, 0.7406], ["O", 0.1506, 0.772, 0.7246], ["N", 0.3676, 0.3757, 0.4767], ["Sc", 0.7128, 0.9031, 0.5841], ["Sc", 0.1264, 0.8833, 0.8995], ["Sc", 0.619, 0.5665, 0.9143], ["O", 0.3162, 0.7118, 0.7982], ["O", 0.3918, 0.4534, 0.5677], ["O", 0.2179, 0.9077, 0.8436], ["O", 0.5311, 0.1109, 0.7405], ["O", 0.1882, 0.1601, 0.5711], ["N", 0.4035, 0.345, 0.9688], ["Sc", 0.4769, 0.4732, 0.7597], ["O", 0.8884, 0.4631, 0.8308], ["O", 0.6242, 0.3522, 0.6136], ["Sc", 0.5132, 0.0427, 0.5421], ["O", 0.6282, 0.3756, 0.7839], ["O", 0.7222, 0.9289, 0.8412], ["Sc", 0.1986, 0.134, 0.9167], ["O", 0.5196, 0.5282, 0.5043], ["O", 0.8338, 0.5538, 0.755], ["Sc", 0.0833, 0.2975, 0.5987], ["O", 0.321, 0.5244, 0.7305], ["N", 0.055, 0.0579, 0.8872], ["O", 0.1903, 0.7052, 0.8905], ["O", 0.9454, 0.7891, 0.8619], ["Sc", 0.2927, 0.8074, 0.558], ["O", 0.0367, 0.2286, 0.7967], ["N", 0.0015, 0.5171, 0.9064], ["O", 0.5263, 0.3741, 0.7055], ["N", 0.6685, 0.0801, 0.578], ["O", 0.2128, 0.8599, 0.4984], ["Sc", 0.5531, 0.7155, 0.5302], ["O", 0.4399, 0.8544, 0.6998]]}, "structure_after_r2scan": {"lattice_angstrom": [[11.361, 0.0, 0.0], [0.0, 11.361, 0.0], [0.0, 0.0, 31.874]], "sites_fractional": [["Ge", 0.969, 0.9724, 0.4512], ["Ge", 0.276, 0.2607, 0.4462], ["Ge", 0.02, 0.5339, 0.4531], ["Ge", 0.2306, 0.7422, 0.4664], ["Ge", 0.5417, 0.0498, 0.4369], ["Ge", 0.7135, 0.1901, 0.4476], ["Ge", 0.4774, 0.4683, 0.455], ["Ge", 0.7685, 0.763, 0.4487], ["Ge", 0.1177, 0.3729, 0.409], ["Ge", 0.3825, 0.134, 0.3962], ["Ge", 0.1314, 0.8754, 0.4051], ["Ge", 0.3726, 0.6244, 0.4059], ["Ge", 0.6331, 0.3698, 0.4071], ["Ge", 0.874, 0.1188, 0.4012], ["Ge", 0.6254, 0.8726, 0.4041], ["Ge", 0.8811, 0.629, 0.403], ["Ge", 0.0013, 0.2506, 0.359], ["Ge", 0.2512, 0.0007, 0.3575], ["Ge", 0.0049, 0.7539, 0.358], ["Ge", 0.246, 0.4977, 0.3606], ["Ge", 0.5072, 0.2608, 0.3555], ["Ge", 0.7493, 0.9943, 0.3568], ["Ge", 0.4977, 0.7476, 0.359], ["Ge", 0.7531, 0.5008, 0.3595], ["Ge", 0.125, 0.125, 0.3119], ["Ge", 0.375, 0.375, 0.3119], ["Ge", 0.125, 0.625, 0.3119], ["Ge", 0.375, 0.875, 0.3119], ["Ge", 0.625, 0.125, 0.3119], ["Ge", 0.875, 0.375, 0.3119], ["Ge", 0.625, 0.625, 0.3119], ["Ge", 0.875, 0.875, 0.3119], ["Ge", 0.0, 0.0, 0.2673], ["Ge", 0.25, 0.25, 0.2673], ["Ge", 0.0, 0.5, 0.2673], ["Ge", 0.25, 0.75, 0.2673], ["Ge", 0.5, 0.0, 0.2673], ["Ge", 0.75, 0.25, 0.2673], ["Ge", 0.5, 0.5, 0.2673], ["Ge", 0.75, 0.75, 0.2673], ["Ge", 0.125, 0.375, 0.2228], ["Ge", 0.375, 0.125, 0.2228], ["Ge", 0.125, 0.875, 0.2228], ["Ge", 0.375, 0.625, 0.2228], ["Ge", 0.625, 0.375, 0.2228], ["Ge", 0.875, 0.125, 0.2228], ["Ge", 0.625, 0.875, 0.2228], ["Ge", 0.875, 0.625, 0.2228], ["Ge", 0.0, 0.25, 0.1782], ["Ge", 0.25, 0.0, 0.1782], ["Ge", 0.0, 0.75, 0.1782], ["Ge", 0.25, 0.5, 0.1782], ["Ge", 0.5, 0.25, 0.1782], ["Ge", 0.75, 0.0, 0.1782], ["Ge", 0.5, 0.75, 0.1782], ["Ge", 0.75, 0.5, 0.1782], ["Ge", 0.125, 0.125, 0.1337], ["Ge", 0.375, 0.375, 0.1337], ["Ge", 0.125, 0.625, 0.1337], ["Ge", 0.375, 0.875, 0.1337], ["Ge", 0.625, 0.125, 0.1337], ["Ge", 0.875, 0.375, 0.1337], ["Ge", 0.625, 0.625, 0.1337], ["Ge", 0.875, 0.875, 0.1337], ["Ge", 0.9968, 0.0014, 0.0887], ["Ge", 0.2505, 0.2545, 0.084], ["Ge", 0.9939, 0.5076, 0.0871], ["Ge", 0.2523, 0.7441, 0.0879], ["Ge", 0.4951, 1.0, 0.086], ["Ge", 0.7536, 0.2464, 0.089], ["Ge", 0.5064, 0.4928, 0.0905], ["Ge", 0.7418, 0.7598, 0.0874], ["Ge", 0.1131, 0.3867, 0.0375], ["Ge", 0.373, 0.1228, 0.0379], ["Ge", 0.1362, 0.8879, 0.0445], ["Ge", 0.392, 0.6211, 0.0453], ["Ge", 0.6231, 0.3607, 0.0448], ["Ge", 0.8548, 0.1081, 0.0415], ["Ge", 0.6074, 0.869, 0.038], ["Ge", 0.8585, 0.6275, 0.0418], ["Ge", 0.002, 0.2212, 0.0032], ["Ge", 0.2243, 0.0231, 0.9893], ["Ge", 0.9867, 0.7753, 0.0098], ["Ge", 0.3374, 0.4525, 0.9972], ["Ge", 0.5116, 0.2363, 0.9928], ["Ge", 0.7, 0.019, 0.9866], ["Ge", 0.492, 0.7337, 0.9876], ["Ge", 0.717, 0.5044, 0.9984], ["Sc", 0.6919, 0.6876, 0.7472], ["Sc", 0.3149, 0.3451, 0.6911], ["Sc", 0.292, 0.0795, 0.6197], ["O", 0.7927, 0.1825, 0.89], ["Sc", 0.0639, 0.7254, 0.6174], ["N", 0.1743, 0.4665, 0.9872], ["O", 0.1693, 0.4015, 0.5349], ["O", 0.4583, 0.8433, 0.8787], ["Sc", 0.5195, 0.306, 0.8401], ["O", 0.4565, 0.2192, 0.5642], ["Sc", 0.963, 0.6321, 0.7435], ["N", 0.004, 0.7715, 0.9541], ["Sc", 0.2425, 0.8612, 0.6874], ["O", 0.9429, 0.6766, 0.5628], ["O", 0.6457, 0.8549, 0.6493], ["N", 0.9062, 0.1847, 0.6048], ["Sc", 0.1065, 0.6139, 0.9464], ["Sc", 0.8423, 0.7944, 0.9193], ["O", 0.842, 0.2743, 0.7408], ["Sc", 0.891, 0.1134, 0.7667], ["O", 0.5326, 0.1154, 0.8523], ["O", 0.5349, 0.6127, 0.7646], ["N", 0.9522, 0.07, 0.7075], ["N", 0.3709, 0.3855, 0.8159], ["O", 0.0612, 0.4783, 0.739], ["Sc", 0.6172, 0.4508, 0.668], ["N", 0.8635, 0.9368, 0.5716], ["O", 0.4281, 0.7113, 0.5862], ["Sc", 0.9909, 0.9005, 0.721], ["Sc", 0.6079, 0.759, 0.8614], ["O", 0.6819, 0.6252, 0.6815], ["Sc", 0.7911, 0.5966, 0.5374], ["O", 0.7194, 0.6826, 0.8148], ["Sc", 0.9641, 0.4476, 0.6665], ["Sc", 0.1338, 0.1391, 0.6982], ["O", 0.7549, 0.1912, 0.4999], ["N", 0.9768, 0.4289, 0.6006], ["O", 0.7193, 0.1025, 0.7774], ["O", 0.7982, 0.3874, 0.6609], ["O", 0.3319, 0.9766, 0.5631], ["Sc", 0.0924, 0.3601, 0.9376], ["Sc", 0.1748, 0.5967, 0.6918], ["O", 0.7002, 0.697, 0.9091], ["Sc", 0.3222, 0.5709, 0.6145], ["O", 0.6695, 0.6874, 0.5804], ["O", 0.4567, 0.0525, 0.6471], ["O", 0.571, 0.8752, 0.5399], ["Sc", 0.2006, 0.5376, 0.7847], ["O", 0.0312, 0.2792, 0.6728], ["N", 0.8818, 0.8535, 0.472], ["O", 0.2392, 0.1699, 0.4908], ["Sc", 0.2939, 0.2793, 0.5406], ["N", 0.4154, 0.9289, 0.7972], ["O", 0.0119, 0.0291, 0.5016], ["Sc", 0.158, 0.8145, 0.7908], ["O", 0.2514, 0.2299, 0.6497], ["Sc", 0.5912, 0.993, 0.7942], ["O", 0.0998, 0.4384, 0.8215], ["N", 0.7824, 0.9675, 0.9389], ["Sc", 0.6382, 0.2196, 0.7391], ["Sc", 0.441, 0.779, 0.7618], ["Sc", 0.548, 0.9639, 0.6915], ["N", 0.2558, 0.1185, 0.8339], ["Sc", 0.5811, 0.1658, 0.6246], ["N", 0.6029, 0.131, 0.9609], ["O", 0.5902, 0.5999, 0.9815], ["Sc", 0.8174, 0.3639, 0.901], ["N", 0.1112, 0.1379, 0.9725], ["Sc", 0.2177, 0.2988, 0.8314], ["Sc", 0.541, 0.3865, 0.5599], ["N", 0.1486, 0.6058, 0.4772], ["O", 0.7016, 0.6876, 0.4925], ["Sc", 1.0, 0.9845, 0.6175], ["Sc", 0.3742, 0.9843, 0.8547], ["Sc", 0.3291, 0.0787, 0.7672], ["O", 0.2603, 0.2243, 0.7351], ["Sc", 0.8503, 0.828, 0.8151], ["O", 0.6079, 0.8504, 0.7529], ["O", 0.4951, 0.619, 0.872], ["O", 0.6776, 0.1491, 0.6809], ["Sc", 0.8609, 0.1993, 0.6765], ["Sc", 0.048, 0.5209, 0.5499], ["Sc", 0.7133, 0.4973, 0.8136], ["Sc", 0.8104, 0.353, 0.5975], ["N", 0.7421, 0.4525, 0.9467], ["O", 0.6423, 0.4147, 0.87], ["Sc", 0.5629, 0.6981, 0.6314], ["Sc", 0.2948, 0.5306, 0.5176], ["O", 0.1895, 0.2942, 0.8938], ["Sc", 0.9523, 0.3761, 0.7789], ["Sc", 0.8199, 0.1018, 0.5524], ["O", 0.0571, 0.6619, 0.8004], ["Sc", 0.0837, 0.0513, 0.8257], ["N", 0.9799, 0.9353, 0.7896], ["O", 0.4849, 0.5429, 0.6434], ["O", 0.3525, 0.7106, 0.5053], ["N", 0.2287, 0.7147, 0.6477], ["O", 0.9374, 0.2704, 0.95], ["Sc", 0.9731, 0.8438, 0.5347], ["Sc", 0.6631, 0.0689, 0.8948], ["Sc", 0.9923, 0.5651, 0.8538], ["O", 0.9296, 0.5114, 0.4992], ["Sc", 0.3451, 0.7127, 0.8649], ["O", 0.9566, 0.8503, 0.6539], ["Sc", 0.1793, 0.0312, 0.5262], ["O", 0.4704, 0.0464, 0.4848], ["Sc", 0.8316, 0.733, 0.6702], ["N", 0.8511, 0.7739, 0.7331], ["O", 0.7185, 0.4446, 0.5531], ["Sc", 0.9156, 0.0972, 0.9256], ["N", 0.9832, 0.6243, 0.6734], ["N", 0.1687, 0.003, 0.657], ["N", 0.1033, 0.8774, 0.5795], ["O", 0.1947, 0.6244, 0.5685], ["O", 0.2252, 0.4655, 0.6542], ["N", 0.2566, 0.9691, 0.9361], ["O", 0.196, 0.9763, 0.7463], ["O", 0.1329, 0.756, 0.729], ["N", 0.3615, 0.3721, 0.4761], ["Sc", 0.6952, 0.8932, 0.5863], ["Sc", 0.1304, 0.8649, 0.906], ["Sc", 0.6042, 0.5435, 0.9175], ["O", 0.2996, 0.6896, 0.8005], ["O", 0.3749, 0.4444, 0.5681], ["O", 0.2106, 0.8727, 0.8491], ["O", 0.5077, 0.0929, 0.7437], ["O", 0.182, 0.162, 0.5724], ["N", 0.4143, 0.347, 0.9662], ["Sc", 0.4582, 0.4552, 0.763], ["O", 0.8655, 0.4414, 0.84], ["O", 0.6125, 0.3417, 0.616], ["Sc", 0.4981, 0.0376, 0.5438], ["O", 0.607, 0.3581, 0.7879], ["O", 0.7044, 0.9155, 0.8455], ["Sc", 0.1907, 0.1212, 0.9083], ["O", 0.5095, 0.5269, 0.5064], ["O", 0.8254, 0.5268, 0.7632], ["Sc", 0.0728, 0.273, 0.6094], ["O", 0.3018, 0.5032, 0.7335], ["N", 0.0429, 0.0303, 0.8888], ["O", 0.208, 0.6888, 0.9049], ["O", 0.927, 0.7548, 0.8666], ["Sc", 0.2716, 0.8014, 0.5616], ["O", 0.0158, 0.2074, 0.8001], ["N", 0.0116, 0.5013, 0.9129], ["O", 0.5076, 0.3587, 0.7082], ["N", 0.6566, 0.0714, 0.5797], ["O", 0.1822, 0.8549, 0.503], ["Sc", 0.5351, 0.7107, 0.5314], ["O", 0.4141, 0.8485, 0.7041]]}, "definitions": "The barrier for holes is the channel's valence edge less the insulator's, and that for electrons is the insulator's conduction edge less the channel's. By our own rule, the glass's valence edge passes over one filled level for every 20 anions, which in oxides usually puts it 0.2 to 0.7 eV under the highest, and with nitrogen can put it further. Its conduction edge passes over up to as many empty levels that are spread over fewer than ten atoms.", "run_times": ["r²SCAN and HSE06 on the channel's crystal in our DFT code (8 atoms): 44 s on 16 vCPUs (Intel Xeon).", "melt, quench and vibrations of the glass with PET-MAD, 6 runs (106 atoms): 2,208 to 2,354 s each on 4 vCPUs (AMD EPYC).", "r²SCAN relaxation of the glass in our DFT code, 6 runs (106 atoms): 88 to 335 s each on 16 vCPUs (AMD EPYC, Intel Xeon).", "levels of the glass in our DFT code, once with HSE06 and twice with dielectric-dependent PBE0, 6 runs (106 atoms): 229 to 548 s each on 16 vCPUs (AMD EPYC, Intel Xeon).", "melt and quench of the insulator on the channel with PET-MAD, 10 runs (238 atoms): 615 to 1,277 s each on 16 vCPUs (AMD EPYC, Intel Xeon).", "r²SCAN relaxation of the stack in our DFT code, 10 runs (238 atoms): 431 to 887 s each on 16 vCPUs (Intel Xeon)."]}